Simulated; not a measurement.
{"formula": "RbGd3F10", "space_group": "P6_3mc", "property": "electric field gradients and quadrupole couplings", "method": {"name": "r²SCAN", "program": "dft", "known_error": "In our tests on 74 crystals, none a known magnet or with a U, 83 quadrupole couplings lay typically 10% from the measured ones, but small ones can be far off, and in four salts with nearly degenerate d orbitals Fe's Mössbauer splittings were mostly 1.6 to 3 times too large."}, "notes": ["The gradients are for atoms at rest. Vzz is the tensor's principal value of largest size. A coupling is the size of eQVzz/h, for the isotope's tabulated quadrupole moment Q (Stone, IAEA, INDC(NDS)-0833, 2021). A site's number counts its element's sites in the structure's order.", "Spin–orbit coupling is left out, which can move the gradients at and beside Gd. In our tests it moved some heavy elements' by next to nothing, and Bi's in Bi₂Se₃ by over half.", "The gradient at Gd1 and Gd2 is less sure than the known error says: in our tests on three metals, Gd's was 0.4 to 1.6 times the measured one.", "The gradients are those of the magnetic state, whose order, uneven filling of the orbitals or slight distortion can give a site a gradient or an asymmetry that the structure's symmetry forbids. Where it makes a site's atoms differ, the largest is given. An NQR line leaves out the hyperfine field of that order, which would split it.", "The remaining notes are on the crystal's structure and ground state.", "The gap of a halide in r²SCAN is typically 25 to 35% too narrow, by our tests.", "r²SCAN can choose the wrong magnetic order, or give one to a crystal that really has none."], "caution": "The crystal's structure or ground state is in some doubt; see the notes after the results.", "structure": {"cell": {"a": 8.334, "c": 13.619}, "sites": [["Rb", "2a", 0, 0, 0], ["Rb", "2b", "1/3", "2/3", 0.2528], ["Gd", "6c", 0.1741, 0.8259, 0.7466], ["Gd", "6c", 0.4939, 0.5061, 0.507], ["F", "2b", "1/3", "2/3", 0.4617], ["F", "2b", "1/3", "2/3", 0.7956], ["F", "6c", 0.1103, 0.8897, 0.2133], ["F", "6c", 0.1842, 0.8158, 0.5709], ["F", "6c", 0.222, 0.778, 0.0442], ["F", "6c", 0.4807, 0.5193, 0.682], ["F", "12d", 0.0028, 0.3373, 0.8767]], "relaxed_in": "r²SCAN", "starting_structure": "a measured one from the Crystallography Open Database"}, "values": {"sites": {"Rb1": {"Vzz_1e21_V_per_m2": 4.09, "asymmetry": 0.0, "Vzz_axis": "along c", "isotope": "87Rb", "quadrupole_coupling_size_MHz": 13.2, "highest_NQR_line_MHz": 6.6}, "Rb2": {"Vzz_1e21_V_per_m2": -0.042, "asymmetry": 0.0, "Vzz_axis": "along c (towards a neighbouring F)", "isotope": "87Rb", "quadrupole_coupling_size_MHz": 0.135, "highest_NQR_line_MHz": 0.068}, "Gd1": {"Vzz_1e21_V_per_m2": 8.43, "asymmetry": 0.06, "isotope": "155Gd", "quadrupole_coupling_size_MHz": 259, "highest_NQR_line_MHz": 129}, "Gd2": {"Vzz_1e21_V_per_m2": 7.75, "asymmetry": 0.09, "isotope": "155Gd", "quadrupole_coupling_size_MHz": 238, "highest_NQR_line_MHz": 119}, "F1": {"Vzz_1e21_V_per_m2": -2.18, "asymmetry": 0.0}, "F2": {"Vzz_1e21_V_per_m2": -1.96, "asymmetry": 0.0}, "F3": {"Vzz_1e21_V_per_m2": 4.61, "asymmetry": 0.35}, "F4": {"Vzz_1e21_V_per_m2": -2.13, "asymmetry": 0.0}, "F5": {"Vzz_1e21_V_per_m2": 4.58, "asymmetry": 0.24}, "F6": {"Vzz_1e21_V_per_m2": -2.06, "asymmetry": 0.01}, "F7": {"Vzz_1e21_V_per_m2": 4.41, "asymmetry": 0.28}}}, "ground_state": {"method": "r²SCAN", "program": "dft", "energy_above_hull_meV_per_atom": 0, "magnetic_order": "antiferromagnetic", "kind_of_order_is_decided_in_this_method": false}, "notes_on_the_results": {"notes": ["The remaining notes are on the crystal's structure and ground state.", "The magnetic order is undecided, since the lowest states are too close to rank with confidence."]}, "run_times": {"this_property": ["r²SCAN single point with electric field gradients (56 atoms, 75 k-points, spin-polarised): 14 min on 16 vCPUs (Intel Xeon)."]}}